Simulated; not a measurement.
{"formula": "PdPt2Te2", "space_group": "P-1", "property": "band gap", "method": {"name": "HSE06, without phonons or spin–orbit coupling, but for the values that name the coupling", "program": "dft", "known_error": "In our tests HSE06 closed several narrow gaps, of up to 0.3 eV, and an optical one of 0.75 eV. A zero can also be false where the real crystal has a lower symmetry."}, "notes": ["The calculation keeps the crystal's symmetry, so it could miss a gap that needs orbitals or charges to order, or atoms to pair."], "structure": {"cell": {"a": 5.527, "b": 6.719, "c": 6.821, "alpha": 118.52, "beta": 103.34, "gamma": 101.74}, "sites": [["Pd", "2i", 0.2457, 0.0247, 0.4792], ["Pt", "2i", 0.1405, 0.4714, 0.7282], ["Pt", "2i", 0.381, 0.2764, 0.264], ["Te", "2i", 0.1421, 0.8885, 0.7824], ["Te", "2i", 0.3167, 0.6111, 0.195]], "relaxed_in": "r²SCAN", "starting_structure": "a calculated one from the Alexandria database"}, "values": {"band_gap_eV": 0.0, "band_gap_with_spin_orbit_eV": 0.0}, "ground_state": {"method": "r²SCAN", "program": "dft", "energy_above_hull_meV_per_atom": 118, "band_gap_eV": 0.0, "band_gap_with_spin_orbit_eV": 0.0, "magnetic_order": "none"}, "notes_on_the_results": {"notes": ["When HSE06 is made self-consistent with spin–orbit coupling, there is still no gap."]}, "run_times": {"this_property": ["HSE06 single point with band energies (10 atoms, 80 k-points, bands at 16 k-points): 94 s on 16 vCPUs (Intel Xeon).", "HSE06 single point (10 atoms, 80 k-points): 20 s on 16 vCPUs (AMD EPYC).", "r²SCAN+SOC single point with band energies (10 atoms, 150 k-points, with a search for the band edges over many further k-points): 45 s on 16 vCPUs (Intel Xeon).", "HSE06+SOC single point with band energies (10 atoms, 80 k-points, bands at 4 k-points): 3.3 min on 32 vCPUs (AMD EPYC).", "Together these used 2.5 vCPU-hours."]}}